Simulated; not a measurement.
{"formula": "K2SrTa2O7", "space_group": "I4/mmm", "property": "band gap", "method": {"name": "HSE06, without phonons or spin–orbit coupling, but for the values that name the coupling", "program": "dft", "known_error": "In our tests on 25 oxides of early transition metals to which it gave 2 to 4 eV, HSE06 missed the measured gap, mostly an edge of absorption, by 0.4 eV on average, and was usually too wide."}, "notes": ["The change that spin–orbit coupling makes to the gap is from HSE06 made self-consistent with it.", "Coordinates of k are in the reciprocal axes of the conventional cell."], "structure": {"cell": {"a": 3.979, "c": 21.774}, "sites": [["K", "4e", 0, 0, 0.1932], ["Sr", "2a", 0, 0, 0], ["Ta", "4e", 0, 0, 0.4033], ["O", "2b", 0, 0, 0.5], ["O", "4e", 0, 0, 0.3183], ["O", "8g", 0, 0.5, 0.0877]], "relaxed_in": "r²SCAN", "starting_structure": "a measured one from the Crystallography Open Database"}, "values": {"band_gap_eV": 3.61, "gap_type": "indirect", "valence_top_at": "zone-boundary point k = (0.5, 0.5, 0)", "conduction_bottom_at": "Γ", "least_direct_gap_eV": 4.1, "least_direct_gap_at": "Γ", "band_gap_with_spin_orbit_eV": 3.61, "least_direct_gap_with_spin_orbit_eV": 4.02}, "measured": ["The measured optical gap is about 3.8 eV, at an unstated temperature, by diffuse reflectance, on a powder, taken here to be of the form with space group I4/mmm (Shimizu et al., 2004).", "A measured optical gap includes the effect of vibrations, which usually narrow it, by as much as 1 eV in the widest gaps. The exciton's binding lowers it too, and only some calculations include that. It can lie above a calculated one where the gap is indirect or forbidden, or where it is read from a Tauc plot, which depends on the kind of transition that is assumed."], "ground_state": {"method": "r²SCAN", "program": "dft", "energy_above_hull_meV_per_atom": 0, "band_gap_eV": 2.61, "band_gap_with_spin_orbit_eV": 2.6, "magnetic_order": "none"}, "run_times": {"this_property": ["HSE06 single point with band energies, 2 runs (12 atoms): 6 s (25 k-points, bands at 1 k-point) and 20 s (64 k-points, bands at 2 k-points) on 16 vCPUs (AMD EPYC).", "HSE06+SOC single point with band energies (12 atoms, 25 k-points, bands at 1 k-point): 41 s on 16 vCPUs (AMD EPYC).", "Together these used 18 vCPU-minutes."]}}